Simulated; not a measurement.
{"formula": "ErCuGe", "space_group": "P6_3mc", "property": "surface energy and work function", "of": {"face": "(1 0 -1 0)", "termination": "half a plane of Er, with CuGe at 1.21 Å beneath it as cut"}, "method": {"name": "r²SCAN on a slab", "program": "our DFT code", "known_error": "In our r²SCAN tests, work functions were 0.2 eV too low on average and up to 0.7 (37 faces of 16 crystals), and five elements' mean surface energies within 21% of measurement; compounds' are untested."}, "notes": ["The surface stress is rough: in our test on one face of a metal, it went from 0.8 to 1.9 N/m with the mesh and the thickness.", "The cut leaves half of one plane on each side, and a face that ends in a whole plane can have very different values.", "The cut breaks 20.1 Er–Cu (2.86 to 3.18 Å), 20.1 Er–Ge (2.90 to 3.12 Å), 6.7 Cu–Ge (2.47 Å) and 6.7 Er–Er (3.55 Å) bonds per nm², for the two new faces together.", "The slab is bare and stoichiometric. A learned potential (PET-OMat) chose its cut and starting positions, from which r²SCAN relaxed it. A reconstruction may have been missed, and no other thickness was tried.", "The remaining notes are on the crystal's structure and ground state.", "Er is calculated as trivalent, with its 4f electrons held in the core, so their moment and levels are left out. Its PAW file is pslibrary's, regenerated with an added f projector that was set by agreement with VASP."], "structure": {"cell": {"a": 4.21, "c": 7.103}, "sites": [["Er", "2a", 0, 0, 0], ["Cu", "2b", "1/3", "2/3", 0.2109], ["Ge", "2b", "1/3", "2/3", 0.7762]], "relaxed_in": "r²SCAN", "starting_structure": "a calculated one from the Materials Project", "slab": {"atoms": 24, "thickness_A": 14.6, "surface_cell": {"a": 4.21, "b": 7.1, "gamma": 90.0}}}, "values": {"surface_energy_J_per_m2": 1.86, "work_function_eV": 2.4, "tensile_surface_stress_averaged_over_directions_N_per_m": -0.6, "outer_atoms_move_out_from_slab_middle_A": {"Er": -0.32}}, "ground_state": {"method": "r²SCAN", "program": "our DFT code", "energy_above_hull_meV_per_atom": 0, "magnetic_order_without_4f_moments": "none"}, "notes_on_the_results": {"notes": ["Another cut of this face gives 1.87 J/m²."]}, "run_times": {"this_property": ["The learned potential PET-OMat, first guess at the structure, which DFT may not use (6 atoms): 10 s on 4 vCPUs (AMD EPYC).", "The learned potential PET-OMat, screening and relaxations of candidate slabs, 3 runs (at most 112 atoms): from 35 s (1 face) to 3.2 min (13 faces) on 16 vCPUs, summing to 4.7 min.", "Our DFT code, r²SCAN relaxation in a fixed cell, 2 runs (cell with vacuum): 3.3 min (30 atoms, 36 k-points, 10 steps) and 6.1 min (60 atoms, 20 k-points, 7 steps) on 16 vCPUs (AMD EPYC).", "Our DFT code, r²SCAN single point (30 atoms, 78 k-points, cell with vacuum): 5 s on one H100 GPU.", "Our DFT code, r²SCAN single point, 3 runs: from 20 s (6 atoms, 1,690 k-points) to 5.3 min (12 atoms, 1,092 k-points) on 4 vCPUs, summing to 6.4 min.", "Our DFT code, r²SCAN single point (60 atoms, 42 k-points, cell with vacuum): 4.2 min on 16 vCPUs (AMD EPYC).", "Our DFT code, r²SCAN relaxation in a fixed cell, 4 runs (cell with vacuum): from 15 s (12 atoms, 81 k-points, 4 steps) to 1.7 min (24 atoms, 54 k-points, 5 steps) on 16 vCPUs, summing to 3.4 min.", "Our DFT code, r²SCAN single point, 2 runs: 70 s (12 atoms, 169 k-points, cell with vacuum) and 98 s (6 atoms, 1,872 k-points) on 4 vCPUs (Intel Xeon).", "Our DFT code, r²SCAN single point, 4 runs: from 20 s (12 atoms, 1,040 k-points) to 1.7 min (24 atoms, 104 k-points, cell with vacuum) on 16 vCPUs, summing to 4.0 min.", "Together these used 7.5 vCPU-hours and 5 s of an H100.", "These runs were for 6 cuts of its faces together."]}}